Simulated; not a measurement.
{"material": "amorphous Hf₅₄Ti₄₆ oxide", "nominal_atomic_percent": {"Hf": 18.0, "O": 66.67, "Ti": 15.33}, "how_its_cells_were_made": "The learned potential PET-MAD-S 1.6 cooled 6 melts of about 100 atoms (starting temperature 3800 to 4400 K) at 84 to 96 K/ps, with its pressure corrected to DFT's, to 45% of their starting temperature, and then to 300 K in a few ps. VASP, in r²SCAN+rVV10 without spin, then relaxed each glass's atoms and volume at 0 K. Springs kept the hot anions from pairing. So fast a quench leaves more disorder than a real glass has, and the composition may really crystallise or unmix.", "cell": "Number 5 of 6. One cell's values scatter about the glass's.", "atoms_in_the_cell": {"Hf": 18, "O": 66, "Ti": 15}, "structure": {"method": "A learned potential's quench, last relaxed in r²SCAN+rVV10 by our DFT code.", "cubic_cell_side_angstrom": 10.563, "positions_angstrom": {"Hf": [[8.87, 4.66, 10.19], [9.72, 6.75, 6.91], [6.14, 2.31, 9.87], [6.81, 8.45, 4.63], [2.2, 4.79, 5.35], [1.31, 7.73, 2.85], [5.46, 0.13, 2.42], [8.91, 10.16, 2.62], [6.74, 3.04, 4.84], [8.05, 2.53, 2.05], [8.72, 0.42, 9.46], [7.19, 7.95, 0.84], [6.62, 8.25, 7.88], [0.99, 2.93, 0.32], [3.4, 3.39, 8.28], [3.83, 8.01, 4.53], [5.34, 0.53, 7.14], [10.41, 2.28, 4.74]], "O": [[0.36, 9.56, 2.63], [2.53, 3.12, 1.58], [5.41, 7.42, 5.92], [9.74, 3.51, 1.24], [9.01, 10.04, 7.7], [0.23, 8.19, 5.96], [6.02, 5.02, 4.75], [3.28, 7.76, 2.39], [8.79, 6.54, 0.15], [2.83, 4.87, 9.57], [5.16, 4.04, 9.41], [2.36, 6.54, 4.41], [4.86, 9.29, 8.09], [4.28, 1.52, 3.42], [7.11, 1.11, 3.3], [0.67, 4.07, 4.25], [3.52, 3.76, 4.13], [10.16, 3.08, 6.59], [9.35, 5.66, 5.32], [6.23, 3.49, 2.88], [4.62, 1.83, 8.48], [3.48, 0.42, 6.21], [9.05, 8.62, 1.31], [2.51, 7.29, 8.58], [8.12, 1.73, 5.93], [4.13, 7.2, 10.37], [1.12, 5.48, 7.06], [2.75, 9.7, 9.98], [6.76, 9.83, 6.28], [3.32, 10.27, 1.97], [5.12, 9.57, 4.2], [6.94, 4.01, 6.69], [5.39, 9.22, 0.86], [1.21, 0.94, 0.96], [0.32, 4.6, 9.85], [6.29, 6.17, 0.81], [7.06, 9.13, 2.61], [4.45, 4.91, 1.72], [10.36, 9.71, 9.93], [8.16, 0.77, 0.87], [8.66, 3.4, 3.94], [8.64, 9.42, 4.51], [10.38, 1.58, 9.57], [4.0, 4.97, 6.8], [2.16, 2.17, 9.33], [5.28, 2.05, 5.76], [2.52, 2.95, 6.42], [5.58, 7.14, 3.45], [2.16, 9.3, 4.18], [10.49, 7.15, 8.8], [1.56, 10.09, 7.82], [7.54, 8.74, 9.6], [1.74, 1.51, 4.08], [9.77, 1.38, 2.99], [0.02, 6.29, 2.8], [10.55, 0.37, 5.62], [5.33, 1.72, 1.02], [6.11, 6.39, 8.22], [7.92, 5.82, 2.86], [6.75, 0.67, 8.75], [7.3, 3.61, 0.48], [8.88, 5.13, 8.14], [8.21, 2.64, 8.97], [1.2, 7.65, 0.77], [7.96, 7.59, 6.48], [2.93, 8.47, 6.35]], "Ti": [[4.71, 5.52, 10.56], [1.73, 0.32, 2.62], [1.41, 5.87, 8.81], [3.64, 8.67, 0.79], [4.08, 3.16, 2.46], [1.28, 0.35, 9.54], [5.67, 5.57, 6.58], [9.52, 5.16, 3.66], [3.03, 8.89, 8.18], [1.34, 9.55, 5.92], [10.21, 7.93, 10.51], [3.4, 1.84, 5.12], [6.12, 5.51, 2.83], [8.62, 3.45, 7.37], [8.7, 10.55, 6.06]]}}, "density": {"method": "The volume that VASP's r²SCAN+rVV10 gave after the learned potential's quench.", "known_error": "It was 4% from the measured density (root mean square) in 45 oxide glasses and dense films.", "g_per_cm3": 7.03}, "thermal_conductivity": {"method": "Calculated by the harmonic theory of Allen and Feldman, in r²SCAN+rVV10 without spin, by our plane-wave PAW DFT code. That relaxed the cell's atoms again at its volume, to 0.003 eV/Å, and found its force constants by perturbation theory, at 500 eV and Γ. They were interpolated to 4×4×4 wavevectors, with the long-ranged forces of the Born charges. A mode's diffusivity sums its couplings to the others by the heat flux, and we gave that sum's delta function a Gaussian's standard deviation of 1.2 meV, which is four spacings of the lower half of the modes. The modes have Bose–Einstein statistics, and the structure is frozen at every temperature. Anharmonicity, the long free paths of sound waves, any electrons' heat and a film's interfaces are left out.", "known_error": "It usually reads low, and it failed its check on films. For about 55 bulk oxide glasses at room temperature, it gave a median 0.8 of the measured value, and 0.65 to 1.1 for eight in ten. About a quarter of those were measured as diffusivities, which we multiplied by our own heat capacities. For 19 oxide and nitride films the median was 0.8 too, but that range was 0.5 to 1.6, and it predicted the changes between one laboratory's films no better than assuming none. In–Zn and In–Ga–Zn oxides read 0.45 to 0.75, and no oxide of Hf or Zr could be checked. Other temperatures are nearly unchecked, and the cold values can be much lower still, as Si₃N₄'s was at 100 K.", "at_300_k_w_per_m_k": 0.914, "along_x_y_and_z_at_300_k_w_per_m_k": [0.912, 0.904, 0.926], "by_temperature_w_per_m_k": {"100 K": 0.42, "150 K": 0.598, "200 K": 0.736, "250 K": 0.839, "300 K": 0.914, "400 K": 1.01, "500 K": 1.06, "600 K": 1.1}}, "dielectric_response": {"method": "Perturbation theory in r²SCAN+rVV10 by our DFT code, on a shifted 2×2×2 mesh, with the ions' part from the harmonic modes at Γ. One soft mode can dominate that part in a cell.", "known_error": "These weren't themselves checked against measurements. In 356 oxide cells both constants were a median 2% above those of a method in VASP, whose static constant erred by about 25% against measured oxides. That one was 1.6 to 1.8 times too high for five of nine films with much La or Zr, and only 0.4 to 0.6 of the four highest measured constants, those of Nb₂O₅, SrTa₂O₆, LaLuO₃ and a bismuth borate.", "electronic_dielectric_constant": 4.86, "static_dielectric_constant": 23.6, "mean_born_charges_e": {"Hf": 5.26, "O": -2.59, "Ti": 5.07}}, "run_times": ["r²SCAN+rVV10 relaxation, perturbation theory with a field and Allen–Feldman sums in our DFT code (99 atoms): 669 s on 16 vCPUs (AMD EPYC)."]}